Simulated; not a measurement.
{"film": "amorphous InGaZnO₄ of low density (4.75 g/cm³)", "defect": "two H in an oxygen vacancy", "method": "Plane-wave PAW DFT in VASP 6.6.1, with the potentials In_d, Ga_d_GW, Zn, O and H, at 450 eV, in a periodic amorphous cell of about 72 metal atoms, made self-consistent at the one k-point (¼, ¼, ¼). Each run begins with a rough one in PBEsol, which in a charged cell gives a BRMIX warning, as it starts from neutral atoms. Every run is a single point at a structure that r²SCAN relaxed in our DFT code, in a cell that a learned potential had quenched. A defect's structure is a minimum from a search about one site. It needn't be the lowest there, nor its charge the stable one. The cell has one defect for about 100 O, and a uniform background cancels any charge. Its O are matched to the perfect film's by the least movement, which also names any vacant site, and a distance from the defect is from the nearest of that site and its H. r²SCAN and LAK are meta-GGAs, and HSE06 is a screened hybrid. A quadrupole coupling, as NMR sees it, is C_Q = eQV_zz/h, where V_zz is the largest principal value in size of the electric field gradient at the nucleus, with the atoms at rest and no spin. η is that tensor's asymmetry, from 0 to 1, and near 1 the sign of C_Q means little. Q is 2.85783 for ²H, −25.58 for ¹⁷O, 772 for ¹¹⁵In, 107 for ⁷¹Ga and 122 for ⁶⁷Zn, in mb (Pyykkö, Mol. Phys. 116, 1328, 2018), the last good to 8%. The cores are frozen, so their polarisation is left out. The atoms described are any H, any hydroxyl's O, the nearest metal to any H on metal and, where electrons are trapped, the nearby metal or pair of metals whose spheres gain most s electrons in r²SCAN. Beside an H, those must also match the metals that hold the electrons in our DFT code. If that leaves no O or no metal, the most changed one is added, which is that within 4 Å whose 1s level the defect moves most, up or down. In, Ga and Zn count as bonded to O within 2.65, 2.35 and 2.5 Å, and to H within 2.45, 2.2 and 2.25, and H to O within 1.3.", "film's_making": "The film is modelled by 8 cubic, periodic and stoichiometric cells of 168 atoms, with no surface and no hydrogen of their own. A learned potential cooled each from a melt, at 10 K/ps from 1,900 to 700 K, in a swollen box that it then released, which left it less dense, with wider voids. r²SCAN relaxed the cells to zero pressure, though a cube keeps a shear stress of about 1 GPa, and aged them: it put a vacancy (neutral, and +2) or a proton at each O, or a hydride beside each metal atom, relaxed, undid that and relaxed again, and kept any form that was over 0.04 eV lower with no O–O or metal–metal bond. A wider search can still find lower ones. A sputtered or ALD film isn't made so, and its structure may differ.", "known_errors": "Against PySCF's r²SCAN with all electrons in 11 small molecules, the gradients at In, Ga and Zn were on average 10 to 12% too small with the usual potentials, and 2 to 4% with semicore ones, which free the next s and p shells. With either they were about 4% too small at O, and 3% too large at H. In four cells of amorphous InGaZnO₄, semicore potentials raised In's by 10%, Ga's by 9% and Zn's by 4%. No value here is corrected for that. In five defects' cells with the usual potentials, a cutoff of 600 eV or four k-points moved an element's in r²SCAN by under 1% on average. No larger cell was tried, and no second code has repeated a film.", "lab_check": "Against seven measured couplings of Zn, Ga and O in crystalline oxides and hydroxides, r²SCAN's median miss was 20%, which misses our bar of 15%, LAK's 20% and HSE06's 18%. r²SCAN's were 20 to 26% too small at three Ga, 43% at the one Zn, and up to 17% too large at three O. With semicore potentials, which we tried afterwards, its median miss was 18%. We found none at In or H, or in a film.", "series": "Quadrupole couplings: pairs of H in oxygen vacancies in amorphous InGaZnO₄ of low density (4.75 g/cm³)", "cell": {"name": "cell 2, site 135", "atoms_with_no_defect": "In24 Ga24 Zn24 O96", "side_Å": 13.91, "film's_density_g/cm³": 4.75}, "charge": "0", "hydrogen_is": "two H on metals", "metals_about_the_vacant_site_in_the_perfect_film": "GaZn2", "atoms_within_4_Å_of_the_defect_or_described_below,_by_their_numbers_in_this_cell,_xyz_in_Å": "the vacant site: 0.43 -0.17 -0.06; H 167: 0.00 0.00 0.00; H 168: 0.87 -1.67 -1.65; Ga 38: 0.28 -0.24 -1.82; Zn 59: -1.18 -0.20 1.14; In 9: -0.58 2.57 -0.25; O 99: 1.83 0.59 -2.66; O 75: -1.54 -0.79 -2.39; O 80: -0.37 1.65 -2.15; O 138: -1.60 1.73 1.42; Zn 55: 2.79 1.21 0.60; O 79: 1.51 2.47 -0.05; O 120: -2.59 -1.39 0.46; O 90: -1.29 -0.52 3.02; O 88: 3.02 -0.06 2.12; Ga 47: -2.50 -1.95 -1.38; O 130: -1.85 -3.57 -0.87; O 147: 3.97 0.28 -0.64; Ga 37: 3.63 0.57 -2.44; Zn 63: -1.19 1.41 3.41; Ga 25: 1.16 2.28 -3.05; O 96: 4.50 -3.21 -2.07", "nuclei": [{"nucleus": "²H of atom 167", "is": "an H on metal", "neighbours_(and_how_many_O_each_metal_has)": "Zn at 1.65 Å (3 O), Ga at 1.85 Å (3 O); nearest O at 2.74 and 2.75 Å", "C_Q_MHz": {"r²SCAN": 0.064, "LAK": 0.067, "HSE06": 0.068}, "η": {"r²SCAN": 0.12, "LAK": 0.12, "HSE06": 0.12}}, {"nucleus": "²H of atom 168", "is": "an H on metal", "neighbours_(and_how_many_O_each_metal_has)": "Ga at 1.56 Å (3 O); nearest O at 2.65 and 2.67 Å", "C_Q_MHz": {"r²SCAN": 0.074, "LAK": 0.077, "HSE06": 0.074}, "η": {"r²SCAN": 0.02, "LAK": 0.02, "HSE06": 0.02}}, {"nucleus": "¹⁷O of atom 75", "is": "the most changed O within 4 Å", "neighbours_(and_how_many_O_each_metal_has)": "Ga at 1.81 Å (4 O), Zn at 1.86 Å (3 O), Ga at 1.99 Å (3 O)", "from_the_defect_Å": 2.67, "in_the_perfect_film": "Ga at 1.85 Å (4 O), Ga at 1.89 Å (4 O), Zn at 1.91 Å (3 O)", "moved_from_there_Å": 0.11, "in_the_perfect_film_in_r²SCAN": {"C_Q_MHz": 5.53, "η": 0.47}, "C_Q_MHz": {"r²SCAN": 5.31, "LAK": 4.88, "HSE06": 5.48}, "η": {"r²SCAN": 0.56, "LAK": 0.59, "HSE06": 0.56}}, {"nucleus": "⁶⁷Zn of atom 59", "is": "the nearest metal to an H on metal", "neighbours": "O at 1.92, 1.97 and 2.00 Å; H at 1.65 Å; nearest metal Zn at 2.78 Å", "from_the_defect_Å": 1.65, "in_the_perfect_film": "O at 1.91, 1.92, 2.00 and 2.02 Å; nearest metal Zn at 2.77 Å", "moved_from_there_Å": 0.15, "in_the_perfect_film_in_r²SCAN": {"C_Q_MHz": -21.0, "η": 0.7}, "C_Q_MHz": {"r²SCAN": 20.5, "LAK": 20.8, "HSE06": 21.1}, "η": {"r²SCAN": 0.61, "LAK": 0.58, "HSE06": 0.66}}, {"nucleus": "⁷¹Ga of atom 38", "is": "the nearest metal to an H on metal", "neighbours": "O at 1.95, 1.99 and 2.02 Å; H at 1.56 and 1.85 Å; nearest metal Ga at 2.94 Å", "from_the_defect_Å": 1.56, "in_the_perfect_film": "O at 1.80, 1.86, 1.89 and 1.90 Å; nearest metal Ga at 2.79 Å", "moved_from_there_Å": 0.4, "in_the_perfect_film_in_r²SCAN": {"C_Q_MHz": 20.0, "η": 0.69}, "C_Q_MHz": {"r²SCAN": -37.7, "LAK": -37.5, "HSE06": -38.8}, "η": {"r²SCAN": 0.85, "LAK": 0.85, "HSE06": 0.85}}], "other_atoms_within_4_Å": {"columns": "the atom (and its neighbours), its distance from the defect in Å, C_Q in MHz in the perfect film in r²SCAN, the same here in r²SCAN, LAK and HSE06, and η here in r²SCAN", "rows": ["In 9 (5 O) 2.65 -149 -155 -151 -161 0.86", "O 99 (Ga3) 2.65 5.19 4.61 4.27 4.79 0.49", "O 80 (InGa2) 2.74 4.02 4.60 4.42 4.70 0.32", "O 138 (InZn3) 2.75 -2.26 -2.02 -1.87 -2.19 0.68", "Zn 55 (4 O) 2.81 -18.0 26.7 27.2 27.3 0.73", "O 79 (InZn2) 2.85 5.16 5.56 5.23 5.71 0.40", "O 120 (InGaZn2) 2.98 -1.35 1.38 1.28 1.42 0.69", "O 90 (GaZn2) 3.33 4.44 4.56 4.24 4.70 0.73", "O 88 (InGaZn2) 3.39 2.66 2.92 2.65 2.93 0.41", "Ga 47 (4 O) 3.39 17.8 22.1 22.2 23.1 0.80", "O 130 (In2Ga) 3.41 -4.24 4.09 3.91 -4.19 0.98", "O 147 (InGaZn) 3.61 4.38 4.30 3.87 4.55 0.62", "Ga 37 (4 O) 3.64 10.8 -9.7 -9.7 -10.1 0.74", "Zn 63 (4 O) 3.88 -18.4 -18.7 -18.8 -19.4 0.18", "Ga 25 (4 O) 3.94 35.1 29.7 29.7 30.6 0.41", "O 96 (InGaZn) 3.97 3.44 3.53 3.30 3.63 0.86"]}, "run_times": ["r²SCAN ground state, with core levels and field gradients, in VASP, 2 runs (168 to 169 atoms): 542 to 972 s each on 16 vCPUs (Intel Xeon).", "LAK ground state, with core levels and field gradients, in VASP (169 atoms): 1,201 s on 16 vCPUs (AMD EPYC).", "HSE06 ground state, with core levels and field gradients, in VASP (169 atoms): 3,541 s on 16 vCPUs (Intel Xeon)."]}